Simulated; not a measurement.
{"formula": "C2H6AlF4N5", "space_group": "Fdd2", "property": "orbital make-up of the electronic states", "method": {"name": "r²SCAN+rVV10, with Löwdin's projections of the states", "program": "our DFT code", "known_error": "In our tests on 61 crystals, our DFT code and VASP agreed within 0.05 eV on a centre and 1 point on a share nine times in ten, but another choice of orbitals often changes a share by 10 to 60% of itself, and typically moves a centre by 0.1 eV, or by 0.3 for an early metal's d and 0.7 for a metal's p."}, "notes": ["Our DFT code projects the states on free atoms' orbitals, made orthogonal by Löwdin's method, and our own script averages over energy, so counts and shares are approximate.", "A shell's centre is the mean energy of the middle 80% of its filled states, over all its element's atoms, and its marks are the means around their 10% and 90% points. Its count includes its share of the bonds, so a formally empty shell has one too.", "Energies are from the valence-band top, and states are counted down to −12 eV. A shell may have gaps between its marks, so its centre is a mean and needn't be a level. Weight in a distant band can pull a mark far out, and the centre too.", "The shares of the highest filled and the lowest empty state are means over any states that are degenerate with them. Those within 0.3 eV can differ, since a flatter band nearby can outweigh that state.", "The rest of the states lies in shells that aren't named, such as most elements' outer s, or in no orbital, as between the atoms.", "The remaining notes are on the crystal's structure and ground state.", "The gap in r²SCAN+rVV10 is typically 20 to 30% too narrow, by our tests."], "caution": "Some of these results are doubtful; see the notes after them.", "structure": {"cell": {"a": 20.472, "b": 35.799, "c": 3.597}, "sites": [["Al", "16b", 0.0668, 0.0139, 0.038], ["C", "16b", 0.0158, 0.3309, 0.8319], ["C", "16b", 0.0588, 0.3868, 0.9039], ["N", "16b", -0.001, 0.1109, 0.2375], ["N", "16b", 0.012, 0.2936, 0.8467], ["N", "16b", 0.0275, 0.146, 0.189], ["N", "16b", 0.0697, 0.35, 0.96], ["N", "16b", 0.0985, 0.4142, 0.0049], ["H", "16b", 0.0255, 0.0878, 0.1683], ["H", "16b", 0.0329, 0.2183, 0.3202], ["H", "16b", 0.0449, 0.2796, 1.0041], ["H", "16b", 0.0877, 0.4407, 0.9337], ["H", "16b", 0.1092, 0.3376, 0.0868], ["H", "16b", 0.1085, 0.1585, 0.8867], ["F", "16b", 0.0208, 0.4695, 0.5419], ["F", "16b", 0.0633, 0.0138, 0.5384], ["F", "16b", 0.0911, 0.061, 0.0472], ["F", "16b", 0.1071, 0.2429, 0.2782]], "relaxed_in": "r²SCAN+rVV10", "starting_structure": "a measured one from the Crystallography Open Database"}, "values": {"filled_shells": {"Al 3p": {"electrons_per_atom": 0.5, "centre_eV": -6.65, "lower_mark_eV": -8.3, "upper_mark_eV": -4.7}, "C 2p": {"electrons_per_atom": 1.9, "centre_eV": -7.16, "lower_mark_eV": -10.9, "upper_mark_eV": -3.4}, "N 2p": {"electrons_per_atom": 3.7, "centre_eV": -5.85, "lower_mark_eV": -10.3, "upper_mark_eV": -1.2}, "H 1s": {"electrons_per_atom": 0.4, "centre_eV": -8.49, "lower_mark_eV": -10.8, "upper_mark_eV": -6.9}, "F 2p": {"electrons_per_atom": 5.7, "centre_eV": -5.09, "lower_mark_eV": -7.6, "upper_mark_eV": -3.6}}, "shares_within_0.3_eV_of_the_valence_band_top_percent": {"N 2p": 89, "C 2p": 8, "the rest": 2}, "shares_within_0.3_eV_of_the_conduction_band_bottom_percent": {"N 2p": 45, "C 2p": 42, "H 1s": 2, "Al 3p": 1, "the rest": 10}, "shares_of_the_highest_filled_state_percent": {"N 2p": 90, "C 2p": 8, "the rest": 2}, "shares_of_the_lowest_empty_state_percent": {"N 2p": 46, "C 2p": 41, "H 1s": 1, "Al 3p": 1, "the rest": 11}}, "ground_state": {"method": "r²SCAN+rVV10", "program": "our DFT code", "energy_above_hull_meV_per_atom": 91, "magnetic_order": "none"}, "notes_on_the_results": {"notes": ["What a shell has below the lowest energy that is counted, as in the 2s bands of N, O and F, is left out, so its count can be short. That limit may run through a band here, so the marks and centres of C 2p, N 2p and H 1s may depend on it."]}, "run_times": {"this_property": ["Our DFT code, r²SCAN+rVV10 single point with density of states (72 atoms, 7×7×7 k-mesh, 16×16×16 k-mesh for the density of states): 22 min on 16 vCPUs (AMD EPYC)."]}}